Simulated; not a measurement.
{"formula": "CsRb3Ag2Sb2", "space_group": "Pm", "property": "Mössbauer parameters", "of": {"nucleus": "121Sb"}, "method": {"name": "r²SCAN+rVV10", "program": "dft", "known_error": "In our tests its isomer shifts missed 16 measured ones by 0.5 mm/s on average, and its quadrupole couplings missed 83 measured ones of various elements, three of them Sb's, by 10% in the median."}, "notes": ["The parameters are for atoms at rest. Velocities are for the γ ray of 37.13 keV. The coupling is eQVzz, for the ground level's tabulated quadrupole moment Q of −543 mb (Stone, IAEA, INDC(NDS)-0833, 2021). A site's number counts its element's sites in the structure's order.", "The isomer shift is against InSb, from the density at the nucleus by a straight line that is fitted to the measured shifts of 16 sites. In our tests that line put InSb itself at +0.47 mm/s, and not at zero. How well it ranks similar crystals hasn't been tested.", "Spin–orbit coupling is left out, which can move the gradients at and beside Sb. In our tests it moved some heavy elements' by next to nothing, and Bi's in Bi₂Se₃ by over half.", "Where the asymmetry is near 1, the signs and Vzz's axis say little.", "The remaining notes are on the crystal's structure and ground state.", "The gap in r²SCAN+rVV10 is typically 20 to 30% too narrow, by our tests."], "structure": {"cell": {"a": 6.72, "b": 6.499, "c": 7.206, "beta": 105.5}, "sites": [["Cs", "1a", 0, 0, 0], ["Rb", "1a", 0.3521, 0, 0.6722], ["Rb", "1b", 0.0716, 0.5, 0.3492], ["Rb", "1b", 0.7258, 0.5, 0.6805], ["Ag", "2c", 0.5415, 0.2506, 0.1774], ["Sb", "1a", 0.7826, 0, 0.441], ["Sb", "1b", 0.296, 0.5, 0.9161]], "relaxed_in": "r²SCAN+rVV10", "starting_structure": "a calculated one from the Open Quantum Materials Database"}, "values": {"sites": {"Sb1": {"isomer_shift_mm_per_s": 1.05, "quadrupole_coupling_mm_per_s": 4.95, "Vzz_1e21_V_per_m2": -11.3, "asymmetry": 0.35, "Vzz_axis": "at 82° to its shortest bond (to Ag)"}, "Sb2": {"isomer_shift_mm_per_s": 1.04, "quadrupole_coupling_mm_per_s": -3.6, "Vzz_1e21_V_per_m2": 8.21, "asymmetry": 0.87, "Vzz_axis": "at 37° to its shortest bond (to Ag)"}}, "mean_isomer_shift_mm_per_s": 1.04}, "ground_state": {"method": "r²SCAN+rVV10", "program": "dft", "energy_above_hull_meV_per_atom": 5, "magnetic_order": "none"}, "notes_on_the_results": {"notes": ["By Löwdin's projections, Sb1's valence shell holds 1.69 s and 4.39 p electrons, of which the p orbital along the axis of Vzz holds 1.55 electrons, and the two across it 1.42 each on average; Sb2's valence shell holds 1.70 s and 4.39 p electrons, of which the p orbital along the axis of Vzz holds 1.41 electrons, and the two across it 1.49 each on average. These counts move charge from anions to cations, so they compare only between sites with like neighbours, and to about 0.03 electron. In our tests an imbalance of under 0.2 electron followed the gradient poorly. In a few test crystals an s electron was worth about −19 mm/s of shift, and a p electron +1."]}, "run_times": {"this_property": ["r²SCAN+rVV10 single point with electric field gradients (8 atoms, 120 k-points): 23 s on 4 vCPUs (AMD EPYC).", "r²SCAN+rVV10 single point (8 atoms, 120 k-points): 63 s on 4 vCPUs (Intel Xeon).", "Together these used 5.7 vCPU-minutes."]}}